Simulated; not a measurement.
{"formula": "Y2AuIn", "space_group": "Fm-3m", "property": "Mössbauer parameters", "of": {"nucleus": "197Au"}, "method": {"name": "r²SCAN", "program": "dft", "known_error": "In our tests on ten salts, and no alloy, its splittings missed the measured ones by 0.4 mm/s on average, and by as much where they were small."}, "notes": ["The parameters are for atoms at rest. They are calculated with harder PAW data than usual. Velocities are for the γ ray of 77.3 keV.", "The line was fitted to shifts from −1.47 to +2.45 mm/s, so one outside that range may be further off.", "The values leave out spin–orbit coupling."], "caution": "The crystal's structure or ground state is in some doubt; see the notes after the results.", "structure": {"cell": {"a": 7.367}, "sites": [["Y", "8c", 0.25, 0.25, 0.25], ["Au", "4a", 0, 0, 0], ["In", "4b", 0.5, 0.5, 0.5]], "relaxed_in": "r²SCAN", "starting_structure": "a calculated one from the Alexandria database"}, "values": {"sites": {"Au": {"isomer_shift_mm_per_s": null, "quadrupole_splitting_mm_per_s": 0}}}, "ground_state": {"method": "r²SCAN", "program": "dft", "energy_above_hull_meV_per_atom": 70, "magnetic_order": "none"}, "notes_on_the_results": {"notes": ["At Au the isomer shift comes out as +4.69 mm/s.", "By Löwdin's projections, Au's d orbitals hold 9.62 electrons. These counts move charge from anions to cations, so they compare only between sites with like neighbours, and to about 0.03 electron.", "The isomer shift is against a source in Pt, from the density at the nucleus by a straight line that is fitted to the measured shifts of 12 sites. It misses those by nearly a fifth of their range, so the shift isn't given as a value.", "The remaining notes are on the crystal's structure and ground state.", "Another structure of this formula, one from Alexandria in space group P4/mmm, lies 42 meV per atom below the crystal."]}, "run_times": {"this_property": ["r²SCAN single point with electric field gradients, 2 runs (4 atoms, 800 eV cutoff): 27 s (16×16×16 k-mesh) and 49 s (22×22×22 k-mesh) on 4 vCPUs (Intel Xeon).", "r²SCAN single point (4 atoms, 13×13×13 k-mesh): 14 s on 4 vCPUs (Intel Xeon).", "Together these used 6.0 vCPU-minutes."]}}